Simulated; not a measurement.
{"formula": "ScFe4In", "space_group": "F-43m", "property": "optical response and colour of a metal", "method": {"name": "r²SCAN", "program": "dft", "known_error": "In our tests on 21 metals, its reflectance near 633 nm missed the measured one by 4 percentage points in the median, but by 19 to 28 in copper, TiN and AuAl₂, and in an earlier test by 38 in VN."}, "notes": ["The spectrum is that of independent particles, without local fields or spin–orbit coupling. The free electrons' damping isn't calculated, but taken as 0.1 eV. The transitions between bands are smeared by 0.1 eV, and their lifetimes, which would smooth peaks and dips, are left out.", "A reflectance is a flat surface's at normal incidence, and the colour is that of its mirror reflection in daylight. They and ε are means over polarisations. The film is free-standing and has that mean ε, and the sunlight is AM1.5G. The sphere is far smaller than the wavelength, and a value for a range is a mean over photon energy. The dip is the lowest clear local minimum from 390 to 750 nm, and its place is only rough.", "These are the figures of the magnetic order that is given, and can change much with that order. The plasma energy and colour can be far off if the moments are false.", "The lowest plasmon is taken as the first energy at which ε₁ rises through zero with an ε₂ under 2, or under 5 if that zero is sharp. The strongest peak of energy loss can lie far higher. Over 8 eV ε₁ often grazes zero, so the plasmon can be many eV wide, and another zero could have counted. Its energy hasn't been tested against measurement.", "The remaining notes are on the crystal's structure and ground state.", "r²SCAN puts the magnetic metals Cr, Fe and Co too low in energy beside many of their compounds, so one that has been made can seem unstable, most of all where that element is among its competing phases.", "r²SCAN can give a metal moments that are too large, or that the real one lacks, and can choose the wrong order."], "structure": {"cell": {"a": 7.085}, "sites": [["Sc", "4a", 0, 0, 0], ["Fe", "16e", 0.6259, 0.6259, 0.6259], ["In", "4c", 0.25, 0.25, 0.25]], "relaxed_in": "r²SCAN", "starting_structure": "a calculated one, made by putting other elements into a structure from the Materials Project or the Crystallography Open Database and relaxing it with the learned potential PET-OMat"}, "values": {"unscreened_plasma_energy_of_free_electrons_eV": 3.08, "lowest_plasmon_eV": 14.38, "interband_onset_eV": null, "reflectance_percent": {"450 nm": 47, "550 nm": 52, "633 nm": 58, "650 nm": 58}, "permittivity_at_633_nm": {"ε1": -4.5, "ε2": 18}, "dip_in_reflectance": {"wavelength_nm": 460, "reflectance_percent": 46}, "interband_ε2": {"0.5 eV": 139, "0.75 eV": 77, "1 eV": 34, "1.25 eV": 20, "1.5 eV": 23, "2 eV": 17, "3 eV": 14, "5 eV": 6.4}, "plasmonic_quality_−ε1/ε2_at_633_nm": 0.25, "colour_CIELAB": {"L*": 78, "a*": 1, "b*": 6, "C*": 6}, "sunlight_absorbed_by_an_opaque_piece_percent": 39, "daylight_through_a_10_nm_film_percent": 28, "absorption_of_a_small_sphere_in_water_um2_per_um3": {"400 to 700 nm": 17, "700 to 1350 nm": 5.7}, "mean_interband_ε2_from_800_to_2500_nm": 53}, "ground_state": {"method": "r²SCAN", "program": "dft", "energy_above_hull_meV_per_atom": 87, "magnetic_order": "ferromagnetic"}, "notes_on_the_results": {"notes": ["The mean ε₁ first rises through zero at 0.26 eV, but with an ε₂ of 181 that is too damped to count as a plasmon. The lowest zero that is sharp, or has little loss, is the plasmon at 14.38 eV.", "The mean ε₂ of the transitions between bands is already over 1 at 0.3 eV, the lowest energy that is looked at, so no onset is given. A clear window, in which it stays under 1 just above the plasmon, is looked for only where the plasmon lies under 5 eV.", "The absorption of a small sphere of it in water has no strong, clear peak between 0.5 and 5 eV, but rises to 83 μm² per μm³ by 5 eV. The sphere's plasmon needs ε₁ near −3.5 and a small ε₂."]}, "run_times": {"this_property": ["r²SCAN single point with independent-particle optics (6 atoms, 1,024 k-points, 102 bands, k·p interpolation between the k-points, spin-polarised): 65 s on 4 vCPUs (AMD EPYC)."]}}